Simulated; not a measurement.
{"what": "The least recoil energy that knocks F off a surface, as in sputtering and in the ion step of plasma atomic layer etching", "surface": "bare Ge(100), with buckled dimers (p(2×2)), then modified (added F: 8 in the cell, or 6.3 per nm²)", "kick": "It's given to the F atom, along the outward normal.", "series": "Other records change the material, its ending, the modifier, its coverage, the kicked atoms or the angle.", "method": "Born–Oppenheimer molecular dynamics in plane-wave PAW DFT, with r²SCAN in VASP, a cutoff of 400 eV and no dipole correction. It has a shifted 2×2 mesh, Gaussian smearing of 0.08 eV, whose free energy it follows, and the PAW files F, Ge and H.", "search": "The kicked atoms are given one common velocity, and the rest start still, at 0 K. Velocity Verlet moves them on VASP's forces, with no thermostat and a time step that keeps each move under about 0.1 Å. As bonds stretch, the electrons are solved again from spin-polarised starts, and a lower state is taken. A trial near the threshold then goes back to about where that state became the lower. The energy that it still gains is added to the outward motion of the kicked atoms and their ligands. A trial ends once the leading atom has turned back, or has come clear, with whatever it carries, by 2.5 Å more than the covalent radii's sum and at least 4 Å, or by 0.8 Å less once it's over the whole slab and pulled by under 0.2 eV/Å. One that does neither in 1.6 ps or 700 steps, or that nears the slab's next image, counts as not leaving. One that is clear counts as leaving if it has energy to spare. That is its kinetic energy along the normal, less the binding that remains and the numerical drift of the total energy, of which a hot molecule, or one with atoms that weren't kicked, is charged only its rise's share. The binding comes from the slab and the fragment calculated apart, each neutral and as it stands. Kicks are tried until one that takes it off and one that doesn't lie within 6%. That assumes that a stronger kick never does less, which can fail where the atom runs into others or can take them with it. Where that seemed likely, a weaker kick was tried too.", "limits": "This is one site and one direction, and counts only the first flight. What leaves is taken to be neutral, and the electrons stay in their lowest state that was found. Their total spin is free to change, which a real flight may be too quick for, and would then cost more. There are no vibrations, which would spread the threshold, and no spin–orbit coupling, which would lower it for a heavy open-shell atom. It isn't the ion energy at which sputtering begins, since an ion passes on only part of its energy, and that has to be turned outwards.", "check_against_measurements": "Three thresholds in r²SCAN were checked against electron-beam damage. A threshold's largest part is the energy to free an atom, which was checked by 24 elements' cohesive energies, without zero-point or spin–orbit terms. In r²SCAN those are a mean of 0.36 eV (6%) off, and the differences between elements 0.51 eV (25%), of which 94% have the right sign. The three thresholds meet the marks that were set beforehand, but those differences miss theirs, of 20%, so a comparison between elemental solids is rough. Its bonds to other elements weren't checked.", "slab": "F₈Ge₅₆H₁₆, over 128 Å². The slab was cut from the bulk crystal, with 7 atomic layers and an H-capped back. The lowest 2 layers and their H are held. Of the surface before its modification: The p(2×2) buckling stands in for the real face's closely related c(4×2). The modified layer is the lowest, in r²SCAN+rVV10 in our DFT code, of those that learned potentials proposed after 8,151 trial structures. A plasma leaves a layer that is less ordered, and often thicker. Its lattice is r²SCAN+rVV10's, from our DFT code. Its free atoms were relaxed in r²SCAN in VASP, to a largest force of 0.03 eV/Å.", "threshold_in_r²SCAN": {"eV": 5.09, "between_eV": [4.896, 5.165], "found": "where the spare energy vanishes, by interpolation", "the_F_leaves_just_above_it_as": "F", "ratio_to_the_frozen_removal_energy": 1.09}, "the_kicked_atoms": {"about": "In r²SCAN, before the kick. Bonds are judged by distance, up to 1.25 times the covalent radii's sum, but none is counted between a compound's cations, and only one for an H on a non-metal. Bader's charges scatter by about 0.1 e between like atoms, and divide a bond between the host's own atoms unreliably.", "kicked_mass_Da": 19.0, "depth_of_the_F_under_the_highest_atom_Å": 0.0, "bonds_to_the_rest_Å": {"F–Ge": [1.76]}, "Bader_charges_e": {"the_kicked_F": -0.65, "mean_of_the_atoms_that_hold_it": {"Ge": 0.66}}, "the_slab's_gap_on_these_k_points_eV": 1.36}, "frozen_removal_energy": {"about": "The energy to take the kicked atoms far away with every atom frozen, theirs and the slab's, as single points on the r²SCAN structure. The slab and the free atoms are each neutral, and each the lowest that a few starting spins led to. The other methods start from r²SCAN's electronic states, and only rVV10 has long-range dispersion. Nothing relaxes, so it's more than a desorption energy.", "eV": {"r²SCAN": 4.65, "r²SCAN+rVV10": 4.69, "PBEsol": 5.03, "RPBE": 4.46, "HSE06": 4.5}, "the_methods": "agree that it costs energy", "spread_eV": 0.56, "spread_%_of_r²SCAN's": 12.1, "moments_in_r²SCAN_μB": {"free F": 1, "the slab that is left": 1.0}}, "trials_in_r²SCAN": [{"kick_eV": 4.896, "outcome": "F comes clear, but would fall back", "after_fs": 104, "steps_calculated": 47, "highest_rise_Å": 2.78, "kinetic_energy_along_the_normal_eV": 0.1, "binding_that_remains_eV": 0.31, "spare_eV": -0.23, "gained_by_changes_of_spin_state_eV": 0.02, "drift_of_the_total_energy_%_of_the_kick": 0.4}, {"kick_eV": 5.165, "outcome": "F leaves", "after_fs": 77, "steps_calculated": 33, "highest_rise_Å": 2.77, "kinetic_energy_along_the_normal_eV": 0.45, "binding_that_remains_eV": 0.32, "spare_eV": 0.09, "gained_by_changes_of_spin_state_eV": 0.01, "drift_of_the_total_energy_%_of_the_kick": 0.8}, {"kick_eV": 6.809, "outcome": "F leaves", "after_fs": 45, "steps_calculated": 30, "highest_rise_Å": 2.66, "kinetic_energy_along_the_normal_eV": 2.25, "binding_that_remains_eV": 0.3, "spare_eV": 1.93, "gained_by_changes_of_spin_state_eV": 0.01, "drift_of_the_total_energy_%_of_the_kick": 0.3}], "the_slowest_flight_that_left": {"about": "In r²SCAN, after the kick of 5.165 eV. The rise, the kinetic energy and the pull are along the normal, for the centre of mass of the kicked atoms with any ligands that hung on them, less any that have broken away. Their moment is that within the PAW spheres, which hold only part of it.", "columns": ["fs", "rise_Å", "kinetic_energy_eV", "the_cell's_potential_energy_eV", "pull_back_eV_per_Å", "moment_μB"], "rows": [[7.84, 0.53, 3.71, 1.44, 3.55, 0.0], [17.69, 1.06, 2.08, 2.93, 2.6, 0.0], [30.83, 1.57, 1.14, 3.74, 1.21, 0.49], [47.7, 2.08, 0.7, 4.19, 0.58, 0.61], [67.21, 2.55, 0.5, 4.42, 0.32, 0.62]], "hardest_pull_eV_per_Å": 3.55, "at_a_rise_of_Å": 0.53, "as_F_comes_clear": {"angle_from_the_normal_deg": 24, "kinetic_energy_of_its_sideways_motion_eV": 0.09, "kinetic_energy_of_the_slab_eV": 0.18, "largest_move_of_an_atom_of_the_slab_Å": 0.44}}, "least_energy_of_a_particle_that_could_give_the_kick": {"about": "By the kinematics of one elastic head-on collision, from the r²SCAN threshold. They hold only for one direct hit from behind the atom, as by an electron that has crossed a thin foil, and aren't thresholds for a plasma's ions.", "an_ion_eV": {"He": 8.85, "Ne": 5.09, "Ar": 5.83, "Kr": 8.45, "Xe": 11.5}, "an_electron_keV": 42.3}, "tests_of_the_method": {"The frozen removal energy in r²SCAN on a Γ-centred 3×3 mesh": {"eV": 4.65, "difference_eV": 0.0, "difference_%": 0.0}, "The frozen removal energy in r²SCAN with harder or semicore PAW files at 600 eV": {"eV": 4.65, "difference_eV": 0.0, "difference_%": 0.1}}, "structure": {"about": "In Å, with atoms counted from 0.", "cell": [[11.313, 0.0, 0.0], [0.0, 11.313, 0.0], [0.0, 0.0, 24.9]], "symbols": ["Ge", "Ge", "Ge", "Ge", "Ge", "Ge", "Ge", "Ge", "Ge", "Ge", "Ge", "Ge", "Ge", "Ge", "Ge", "Ge", "H", "H", "H", "H", "H", "H", "H", "H", "H", "H", "H", "H", "H", "H", "H", "H", "Ge", "Ge", "Ge", "Ge", "Ge", "Ge", "Ge", "Ge", "Ge", "Ge", "Ge", "Ge", "Ge", "Ge", "Ge", "Ge", "Ge", "Ge", "Ge", "Ge", "Ge", "Ge", "Ge", "Ge", "Ge", "Ge", "Ge", "Ge", "Ge", "Ge", "Ge", "Ge", "Ge", "Ge", "Ge", "Ge", "Ge", "Ge", "Ge", "Ge", "F", "F", "F", "F", "F", "F", "F", "F"], "positions": [[8.485, 5.657, 2.938], [0.0, 8.485, 2.938], [8.485, 0.0, 2.938], [0.0, 2.828, 2.938], [2.828, 5.657, 2.938], [5.657, 8.485, 2.938], [2.828, 0.0, 2.938], [5.657, 2.828, 2.938], [9.899, 4.243, 4.352], [1.414, 7.071, 4.352], [9.899, 9.899, 4.352], [1.414, 1.414, 4.352], [4.243, 4.243, 4.352], [7.071, 7.071, 4.352], [4.243, 9.899, 4.352], [7.071, 1.414, 4.352], [7.63, 4.815, 2.007], [9.34, 6.498, 2.007], [0.842, 9.34, 2.007], [10.472, 7.63, 2.007], [7.648, 10.459, 2.0], [9.322, 0.855, 2.0], [10.459, 1.992, 2.0], [0.855, 3.665, 2.0], [1.992, 4.802, 2.0], [3.665, 6.511, 2.0], [4.802, 7.648, 2.0], [6.511, 9.322, 2.0], [1.974, 10.472, 2.007], [3.683, 0.842, 2.007], [4.815, 1.974, 2.007], [6.498, 3.683, 2.007], [0.015, 5.642, 5.761], [2.845, 8.468, 5.76], [11.298, 0.015, 5.761], [2.811, 2.846, 5.76], [5.642, 5.672, 5.761], [8.468, 8.502, 5.76], [5.672, 11.299, 5.761], [8.502, 2.811, 5.76], [1.413, 4.243, 7.24], [4.243, 7.07, 7.24], [1.415, 9.899, 7.111], [4.242, 1.415, 7.112], [7.072, 4.242, 7.111], [9.899, 7.072, 7.112], [7.07, 9.9, 7.24], [9.899, 1.413, 7.24], [2.828, 5.656, 8.694], [5.656, 8.485, 8.694], [2.829, 0.001, 8.496], [5.657, 2.829, 8.496], [8.486, 5.657, 8.496], [11.314, 8.486, 8.496], [8.484, 0.0, 8.694], [-0.001, 2.828, 8.694], [4.294, 4.192, 10.033], [7.122, 7.02, 10.033], [4.191, 9.951, 10.034], [7.019, 1.466, 10.033], [9.848, 4.294, 10.034], [1.363, 7.123, 10.033], [9.951, 9.848, 10.033], [1.466, 1.363, 10.033], [6.177, 5.137, 11.273], [9.006, 7.965, 11.273], [5.137, 0.521, 11.274], [7.964, 3.35, 11.274], [10.793, 6.178, 11.274], [2.307, 9.006, 11.274], [0.52, 10.794, 11.273], [3.349, 2.309, 11.273], [11.254, 5.724, 12.908], [2.767, 8.553, 12.908], [0.062, 11.256, 12.906], [8.424, 2.895, 12.908], [2.894, 2.771, 12.906], [5.597, 0.067, 12.908], [5.719, 5.599, 12.906], [8.55, 8.428, 12.906]], "held_atoms": [0, 1, 2, 3, 4, 5, 6, 7, 8, 9, 10, 11, 12, 13, 14, 15, 16, 17, 18, 19, 20, 21, 22, 23, 24, 25, 26, 27, 28, 29, 30, 31], "kicked_atoms": [72], "direction_of_the_kick": [0, 0, 1], "moves_of_over_0.2_Å_by_the_end_of_the_trial_at_5.165_eV": {"Ge 68": [0.06, -0.06, 0.43], "F 72": [-0.44, 0.44, 2.77]}}, "run_times": ["r²SCAN relaxation in VASP (80 atoms): 786 s on 32 vCPUs (Intel Xeon).", "single point in VASP (r²SCAN), 9 runs (79 to 80 atoms): 102 to 1,368 s each on 32 vCPUs (AMD EPYC, Intel Xeon).", "single points of a free atom or molecule in VASP, in several spin states (r²SCAN), 2 runs (1 atoms): 45 to 84 s each on 16 vCPUs (AMD EPYC).", "a leg of a r²SCAN trajectory in VASP, 7 runs (80 atoms): 1,795 to 5,198 s each on 32 vCPUs (AMD EPYC, Intel Xeon).", "single points in VASP (r²SCAN, r²SCAN+rVV10, PBEsol, RPBE), 2 runs (79 to 80 atoms): 216 to 502 s each on 32 vCPUs (AMD EPYC).", "single points of a free atom or molecule in VASP, in several spin states (r²SCAN, r²SCAN+rVV10, PBEsol, RPBE) (1 atoms): 59 s on 16 vCPUs (AMD EPYC).", "r²SCAN single point in VASP, with Bader's charges by critic2 (80 atoms): 109 s on 32 vCPUs (Intel Xeon).", "single points in VASP (r²SCAN, HSE06), 2 runs (79 to 80 atoms): 1,249 to 2,272 s each on 32 vCPUs (AMD EPYC, Intel Xeon).", "single points of a free atom or molecule in VASP, in several spin states (r²SCAN, HSE06) (1 atoms): 47 s on 16 vCPUs (AMD EPYC)."]}